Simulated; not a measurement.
{"formula": "BiPCl", "space_group": "C2/m", "property": "band gap", "method": {"name": "HSE06, without phonons or spin–orbit coupling, but for the values that name the coupling", "program": "our DFT code", "known_error": "In our tests on 56 compounds of Tl, Pb or Bi, HSE06 without spin–orbit coupling missed the measured gap by 0.5 eV on average, and was usually too wide."}, "notes": ["HSE06's band edges were sought on its k-mesh, at points where the ground state's bands lie at or near their edges, and where its own levels pointed to a narrower gap. So a place that symmetry doesn't fix is usually taken from those bands, and is only rough.", "The change that spin–orbit coupling makes to the gap is from HSE06 made self-consistent with it.", "The gap with the coupling is the one to compare with measurement.", "In our tests on 16 gaps under 4 eV, HSE06 with the coupling was 0.2 eV narrower than measured on average, and it can be 1 eV narrower in an ionic crystal.", "Coordinates of k are in the reciprocal axes of the conventional cell."], "structure": {"cell": {"a": 9.558, "b": 4.172, "c": 8.039, "beta": 96.5}, "sites": [["Bi", "4i", 0.1736, 0, 0.2716], ["P", "4i", 0.3932, 0, 0.5292], ["Cl", "4i", 0.1279, 0, 0.8466]], "relaxed_in": "r²SCAN+rVV10", "starting_structure": "a calculated one from the Alexandria database"}, "values": {"band_gap_eV": 1.04, "gap_type": "indirect", "valence_top_at": "zone-boundary point k = (1, 0, −0.5)", "conduction_bottom_at": "zone-boundary point k = (0, 0, 0.5)", "least_direct_gap_eV": 1.23, "least_direct_gap_at": "near k = (1, 0, −0.4)", "band_gap_with_spin_orbit_eV": 0.33, "least_direct_gap_with_spin_orbit_eV": 1.11}, "ground_state": {"method": "r²SCAN+rVV10", "program": "our DFT code", "energy_above_hull_meV_per_atom": 0, "band_gap_eV": 0.73, "band_gap_with_spin_orbit_eV": 0.1, "magnetic_order": "none"}, "repeats": [{"of": "relaxation and ground state", "report": ["VASP relaxed BiPCl again in r²SCAN+rVV10, from our DFT code's structure but with its own starting spins, with VASP's own PAW files and energies of the elements. Our DFT code's values are in brackets.", "It has space group C2/m, with a = 9.558 Å (9.558 Å), b = 4.170 Å (4.172 Å), c = 8.042 Å (8.039 Å), β = 96.49° (96.50°), and no atom shifted by more than 0.003 Å within the cell.", "Formation energy: −0.547 eV per atom (−0.553).", "Volume: 26.54 Å³ per atom (26.54).", "Gap in HSE06: 1.05 eV (1.04).", "Gap in r²SCAN+rVV10: 0.73 eV (0.73).", "For the gap, VASP ran HSE06 on a coarse k-mesh. Its gap is corrected by the change in our DFT code's from that mesh to the ground state's, which is under 0.01 eV."], "run_times": {"this_calculation": ["The learned potential PET-OMat, finite-difference Hessian to precondition DFT's relaxation, 2 runs (6 atoms): 9 to 11 s each on 4 vCPUs (AMD EPYC).", "Our DFT code, HSE06 single point with band energies (6 atoms, 24 k-points, bands at 3 k-points): 7 s on 16 vCPUs (AMD EPYC)."]}}], "run_times": {"this_property": ["Our DFT code, HSE06 single point with band energies, 2 runs (6 atoms): 8 s (98 k-points, bands at 6 k-points) and 10 s (24 k-points, bands at 3 k-points) on 16 vCPUs.", "Our DFT code, HSE06+SOC single point with band energies (6 atoms, 24 k-points, bands at 3 k-points): 19 s on 16 vCPUs (AMD EPYC).", "Together these used 9.9 vCPU-minutes."]}}